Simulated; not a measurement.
{"compound": "In(iPr-guan)3", "formula": "C27H60InN9", "g_per_mol": 625.7, "ligands_with_charges_guessed_from_their_bond_lengths": {"iPr-guan": "CC(C)N=C(N(C)C)[N-]C(C)C, bound by 2 N"}, "crystal": "The start is a measured structure (at 120 K, Barry et al., 2011, doi:10.1039/c1dt10877h; COD 7016836). As it's used here, it's in P-1 and is made of molecules, with 2 C27H60InN9 in a primitive cell.", "method": "Plane-wave PAW DFT in VASP 6.6.1, at 520 eV, without spin–orbit coupling. rev-vdW-DF2 relaxed the crystal, with its cell and in its starting symmetry unless a mode at Γ proved clearly unstable, and the free molecule. r²SCAN-D4, r²SCAN+rVV10 and, in all but the dearest crystals, PBE0-D4 are single points on those structures. The compound is taken to stay this crystal and to evaporate whole: melting, other crystal forms, the loss of a ligand and decomposition weren't calculated, so a value doesn't show that it can be sublimed. Each molecule is in a cube that keeps it over 9 Å from its images, with a dipole correction. The crystal's k-mesh is 2×2×1 for its energies, in a primitive cell of 10.5×11.0×16.1 Å, and repeats over at least 10.5 Å for its relaxation. PBE0's exact exchange is cut off at 7 Å in both phases. No larger or smaller molecule was tried in the vapour. Every method shares rev-vdW-DF2's harmonic vibrations. The crystal has no thermal expansion or disorder, which overstates the entropy of sublimation and the pressure. The gas is ideal, with one conformer and any mirror image. Above its melting point the real pressure is the liquid's, which is lower. The vibrations come from finite differences, of 0.015 Å in the gas and 0.015 Å in the crystal, in a cell of 194 atoms at one k-point, with Phonopy and no dipole–dipole correction. Imaginary modes count as real, and none as under 8 cm⁻¹. By our own approximation, each group that can turn has a weak further spring, so that its entropy tends to a free rotor's and doesn't grow without limit.", "known_errors": ["In a check against measurements, rev-vdW-DF2 met our marks for enthalpies and temperatures, but missed our mark for changes between like compounds. They're mostly halides, carbonyls, cyclopentadienyls and β-diketonates, with no amide or alkoxide. Some vibrations, single points and gases' shapes were redone after its first scores.", "On 69 measured crystals the enthalpy's mean error was 13% in rev-vdW-DF2, 13% in r²SCAN-D4, 19% in r²SCAN+rVV10 and 11% in PBE0-D4, with biases of +8%, +3%, +17% and +3%. Part of that is the measurements', as two of one compound differ by 13% on average, in the 39 that have several. In rev-vdW-DF2 the change between 92 like pairs was off by 14 kJ/mol (81% of its mean size), with the right sign in 40 of the 53 changes of 10 kJ/mol or more.", "On 29, the kelvins at which a measured pressure is reached were off by 8%, 12%, 8% and 12%, in that order of methods, and the pressures by a mean 1.0, 1.6, 1.0 and 1.7 powers of ten. For the 16 metal-organics, hypothetical packings included, log10 of the calculated pressure over the measured one averaged +1.2, +1.9, +0.1 and +2.4, and 9 M(acac)3's entropies of sublimation were 12 to 20% too high, which r²SCAN+rVV10's high enthalpies offset.", "Hypothetical packings were off by 24% in 25 enthalpies and 15% in 6 temperatures, in rev-vdW-DF2. The worst temperature, ZrBr4's, was off by -44%.", "A second DFT program, our DFT code, repeated 44 early crystals' static energies on the same structures. It differed by a mean 1.5% in r²SCAN+rVV10, but was always lower in rev-vdW-DF2: by 4 to 7% for compounds with carbon, and by up to 18% for halides.", "In small crystals, 680 eV (six tested) or finer grids (five) moved the static energies by 0.6% at most. Another 3 Å on the least vacuum and the mesh's least repeat (eleven) moved them by up to 0.3%, or 2% in SbI3. A larger cell for the vibrations moved six crystals' entropies by up to 1.6%, and their lowest optical modes by up to 7%, but in 39 whose first cell had forces of over 0.04 eV/Å it moved the entropy by up to 6%, and in 17 of those a low mode by 10 to 58%. ", "For a random 30 early molecules of over 35 atoms, a longer search of the gas's shapes, from another seed, gained at most 0.6 kJ/mol (0.3% of the static energy). "], "spin": {"net_unpaired_electrons": "0", "about": "No other spin of the crystal's own molecule was calculated."}, "sublimation": [{"change": "In(iPr-guan)3, crystal → In(iPr-guan)3, gas", "static_energy_kJ_per_mol": {"rev-vdW-DF2": 151.6, "r²SCAN-D4": 133.3, "r²SCAN+rVV10": 160.5, "PBE0-D4": 120.0, "range": "40.5 kJ/mol, 29% of their mean size"}, "enthalpy_at_298_K_kJ_per_mol": {"rev-vdW-DF2": 148.0, "r²SCAN-D4": 129.6, "r²SCAN+rVV10": 156.9, "PBE0-D4": 116.4, "range": "40.5 kJ/mol, 29% of their mean size"}, "entropy_at_298_K_and_1_bar_J_per_mol_K": 255, "zero_point_change_kJ_per_mol": -4.5}], "vapour_pressure_over_the_crystal": {"°C": [25, 150, 200, 250], "log10_Pa": {"rev-vdW-DF2": [0.0], "r²SCAN-D4": [-4.4, 2.3, 3.9, 5.3], "r²SCAN+rVV10": [-9.2, -1.1, 0.9, 2.5], "PBE0-D4": [-2.1, 3.9, 5.4, 6.6]}, "K_at_which_it_is_133_Pa_(1_Torr)": {"rev-vdW-DF2": 480, "r²SCAN-D4": 419, "r²SCAN+rVV10": 509, "PBE0-D4": 376, "range": "133 K, 30% of their mean size"}}, "parts_of_the_first_static_energy_kJ_per_mol": {"parting_the_rigid_molecules_in_rev-vdW-DF2": 160.6, "their_relaxing_in_the_gas_in_rev-vdW-DF2": -9.0, "the_D4_term_of_r²SCAN-D4": 100.1, "the_D4_term_of_PBE0-D4": 153.0}, "in_rev-vdW-DF2": {"mean_bonds_Å": {"measured": {"In–N": 2.26}, "relaxed_crystal": {"In–N": 2.293}, "gas": {"In–N": 2.292}}, "crystal": {"density_g_per_cm3": 1.251, "short_contacts_between_molecules_Å": {"H···H": 2.22, "C···H": 2.83, "C···C": 3.55}, "lowest_optical_modes_at_Γ_cm-1": "27 29 30 37 38 40 42 47 48 50 52 54", "space_group": "P-1", "hall_symbol": "-P 1", "cell_Å_and_degrees": [10.466, 11.025, 16.064, 91.144, 96.236, 115.366], "fractional_sites": "In 0.3136 0.1234 0.2567; N 0.6897 0.3156 0.4142; N 0.2153 0.3418 0.0774; N 0.0561 0.7224 0.2783; N 0.5585 0.2220 0.2786; N 0.4335 0.2082 0.3871; N 0.2810 0.1670 0.1201; N 0.2421 0.2888 0.2210; N 0.1071 0.9582 0.2915; N 0.2672 0.8992 0.2402; C 0.5623 0.2490 0.3608; C 0.2452 0.2666 0.1389; C 0.1416 0.8592 0.2697; C 0.8103 0.2844 0.4106; C 0.7065 0.4107 0.4827; C 0.3044 0.3937 0.0116; C 0.0999 0.3810 0.0781; C 0.0025 0.6306 0.2033; C 0.9753 0.6778 0.3486; C 0.6313 0.3814 0.1683; C 0.7173 0.2019 0.1832; C 0.3265 0.0207 0.4770; C 0.3268 0.2452 0.5085; C 0.3746 0.0990 0.0021; C 0.1334 0.9494 0.0396; C 0.1444 0.4039 0.3097; C 0.4091 0.4922 0.3112; C 0.9003 0.9617 0.2027; C 0.9489 0.0295 0.3581; C 0.3751 0.7929 0.1514; C 0.4832 0.8793 0.2999; C 0.6751 0.2982 0.2307; C 0.4085 0.1733 0.4731; C 0.2428 0.0956 0.0370; C 0.2635 0.4202 0.2571; C 0.9592 0.9377 0.2893; C 0.3434 0.8148 0.2400; H 0.7846 0.2043 0.3614; H 0.8363 0.2488 0.4713; H 0.9069 0.3732 0.3981; H 0.6139 0.4335 0.4785; H 0.8027 0.5060 0.4793; H 0.7198 0.3731 0.5450; H 0.3957 0.3689 0.0206; H 0.3459 0.5048 0.0139; H 0.2458 0.3532 0.9481; H 0.0364 0.3337 0.1285; H 0.0290 0.3466 0.0175; H 0.1388 0.4916 0.0872; H 0.0736 0.6706 0.1551; H 0.9956 0.5305 0.2172; H 0.8944 0.6176 0.1771; H 0.8588 0.6434 0.3312; H 0.0140 0.7597 0.3984; H 0.9906 0.5919 0.3744; H 0.6203 0.4645 0.2010; H 0.5281 0.3164 0.1316; H 0.7115 0.4247 0.1249; H 0.7568 0.1454 0.2262; H 0.8009 0.2566 0.1436; H 0.6238 0.1284 0.1417; H 0.3109 0.9956 0.5423; H 0.3855 0.9683 0.4530; H 0.2217 0.9836 0.4383; H 0.3868 0.3553 0.5096; H 0.3057 0.2186 0.5731; H 0.2235 0.2156 0.4690; H 0.4256 0.0496 0.0437; H 0.4547 0.2025 0.9965; H 0.3443 0.0448 0.9394; H 0.0347 0.9448 0.0600; H 0.1767 0.8977 0.0844; H 0.1070 0.8960 0.9768; H 0.0383 0.3454 0.2738; H 0.1525 0.5030 0.3311; H 0.1526 0.3502 0.3658; H 0.4966 0.5164 0.2726; H 0.4207 0.4269 0.3596; H 0.4202 0.5871 0.3420; H 0.9010 0.8898 0.1544; H 0.7893 0.9478 0.2023; H 0.9659 0.0647 0.1859; H 0.9840 0.0071 0.4208; H 0.8384 0.0166 0.3569; H 0.0173 0.1353 0.3487; H 0.2772 0.7453 0.1062; H 0.4321 0.7287 0.1516; H 0.4430 0.8902 0.1283; H 0.4618 0.8837 0.3652; H 0.5470 0.9831 0.2840; H 0.5461 0.8210 0.2961; H 0.7689 0.3688 0.2738; H 0.5118 0.2053 0.5132; H 0.1933 0.1446 0.9936; H 0.2615 0.4855 0.2061; H 0.8905 0.8326 0.3012; H 0.2764 0.7156 0.2622"}, "gas": {"In(iPr-guan)3": {"search": "The learned potential OrbMol-v2 relaxed 40 shaken starts, with any groups turned, and no other isomer tried. DFT relaxed the shape that it has in the crystal's start, and the potential's lowest. They ended within 0.3 kJ/mol.", "ligand_atoms_at_bonding_distance": "In has 6 N", "dipole_D": 0.03, "symmetry_within_0.3_Å": {"symmetry_number": 6, "is_chiral": true}, "lowest_modes_cm-1": "36 36 45 50 52 52 57 57 64 66 66 67", "structure_Å": "In 0.000 0.000 0.000; N -2.896 -2.893 -0.353; N 2.742 -0.200 3.052; N 0.153 3.093 -2.700; N -0.617 -2.154 -0.481; N -2.193 -0.652 0.139; N 2.143 -0.348 0.734; N 0.518 0.154 2.227; N -0.270 2.219 -0.506; N 0.419 0.782 -2.113; C -1.911 -1.910 -0.233; C 1.810 -0.132 2.015; C 0.101 2.042 -1.782; C -2.950 -3.788 -1.488; C -3.921 -3.076 0.652; C 3.706 -1.276 3.147; C 2.802 0.801 4.096; C 1.273 3.270 -3.599; C -0.909 4.070 -2.807; C 0.838 -3.618 0.872; C 0.780 -3.814 -1.636; C -3.491 0.968 -1.195; C -3.988 0.608 1.245; C 3.950 -1.375 -0.576; C 3.594 1.116 -0.623; C -0.912 1.154 3.958; C -1.082 -1.299 3.420; C 1.009 3.483 1.184; C -1.460 3.863 0.879; C 1.630 -0.436 -3.871; C -0.869 -0.650 -3.657; C -0.037 -3.493 -0.381; C -3.513 -0.054 -0.051; C 3.503 -0.154 0.233; C -0.140 -0.092 3.510; C -0.147 3.507 0.176; C 0.335 0.286 -3.486; H -2.168 -3.521 -2.210; H -3.931 -3.699 -1.994; H -2.818 -4.849 -1.198; H -3.749 -2.390 1.489; H -3.888 -4.113 1.042; H -4.940 -2.902 0.254; H 3.531 -2.004 2.345; H 3.595 -1.798 4.118; H 4.751 -0.916 3.079; H 2.073 1.595 3.892; H 3.810 1.258 4.125; H 2.597 0.380 5.099; H 2.041 2.514 -3.391; H 0.978 3.191 -4.664; H 1.724 4.270 -3.451; H -0.567 5.096 -2.569; H -1.727 3.806 -2.126; H -1.310 4.082 -3.839; H 0.230 -3.512 1.782; H 1.604 -2.826 0.875; H 1.337 -4.601 0.904; H 0.165 -3.745 -2.547; H 1.207 -4.828 -1.580; H 1.611 -3.098 -1.736; H -4.466 1.475 -1.285; H -3.272 0.473 -2.153; H -2.710 1.721 -1.010; H -4.027 -0.113 2.076; H -4.991 1.047 1.119; H -3.296 1.415 1.531; H 3.291 -1.511 -1.447; H 3.908 -2.296 0.027; H 4.981 -1.248 -0.944; H 3.395 2.009 -0.014; H 2.849 1.077 -1.433; H 4.599 1.217 -1.065; H -0.250 2.029 4.045; H -1.397 0.987 4.933; H -1.695 1.394 3.223; H -0.514 -2.219 3.221; H -1.801 -1.153 2.599; H -1.636 -1.434 4.363; H 1.971 3.351 0.667; H 1.050 4.427 1.753; H 0.877 2.645 1.886; H -2.301 3.901 0.169; H -1.385 4.841 1.382; H -1.696 3.104 1.641; H 2.505 0.224 -3.770; H 1.585 -0.799 -4.910; H 1.785 -1.305 -3.212; H -1.810 -0.102 -3.504; H -0.819 -1.464 -2.918; H -0.884 -1.085 -4.670; H -0.848 -4.239 -0.290; H -4.238 -0.841 -0.330; H 4.195 -0.024 1.085; H 0.622 -0.327 4.275; H 0.080 4.295 -0.565; H 0.189 1.137 -4.177"}}}, "run_times": ["r²SCAN single point on a molecule, to choose its spin, in VASP (97 atoms): 80 s on 32 vCPUs (AMD EPYC).", "rev-vdW-DF2 relaxation of a crystal and its cell in VASP (194 atoms): 1,675 s on 16 vCPUs (Intel Xeon).", "rev-vdW-DF2 force constants of a crystal by finite differences in VASP, 8 runs (194 atoms): 4,273 to 6,826 s each on 16 vCPUs (AMD EPYC, Intel Xeon).", "phonons and free energies from the force constants, in Phonopy (194 atoms): 7 s on 4 vCPUs (AMD EPYC).", "single points on a crystal, up to r²SCAN+rVV10, in VASP (194 atoms): 1,626 s on 16 vCPUs (AMD EPYC).", "single points on a crystal, up to PBE0, in VASP (194 atoms): 5,943 s on 16 vCPUs (AMD EPYC).", "rev-vdW-DF2 single point on a molecule in its crystal's shape, in VASP (97 atoms): 165 s on 32 vCPUs (AMD EPYC).", "a search of a molecule's shapes, with the learned potential OrbMol-v2 (97 atoms): 736 s on 8 vCPUs (AMD EPYC).", "rev-vdW-DF2 relaxation of a molecule in VASP, 2 runs (97 atoms): 602 to 1,447 s each on 32 vCPUs (AMD EPYC, Intel Xeon).", "rev-vdW-DF2 force constants of a molecule by finite differences in VASP, 6 runs (97 atoms): 1,411 to 1,881 s each on 32 vCPUs (AMD EPYC, Intel Xeon).", "single points on a molecule, up to r²SCAN+rVV10, in VASP (97 atoms): 433 s on 32 vCPUs (Intel Xeon).", "single points on a molecule, up to PBE0, in VASP (97 atoms): 2,007 s on 32 vCPUs (AMD EPYC)."]}